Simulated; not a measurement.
{"formula": "Y2ScIn", "space_group": "P2_1/m", "property": "electric field gradients and quadrupole couplings", "method": {"name": "r²SCAN", "program": "dft", "known_error": "In our tests on 74 crystals, none a known magnet or with a U, 83 quadrupole couplings lay typically 10% from the measured ones, but small ones can be far off, and in four salts with nearly degenerate d orbitals Fe's Mössbauer splittings were mostly 1.6 to 3 times too large."}, "notes": ["The gradients are for atoms at rest. Vzz is the tensor's principal value of largest size. A coupling is the size of eQVzz/h, for the isotope's tabulated quadrupole moment Q (Stone, IAEA, INDC(NDS)-0833, 2021). A site's number counts its element's sites in the structure's order.", "Spin–orbit coupling is left out, which can move the gradients at and beside In. In our tests it moved some heavy elements' by next to nothing, and Bi's in Bi₂Se₃ by over half.", "The gradients are those of the magnetic state, whose order, uneven filling of the orbitals or slight distortion can give a site a gradient or an asymmetry that the structure's symmetry forbids. Where it makes a site's atoms differ, the largest is given. An NQR line leaves out the hyperfine field of that order, which would split it."], "caution": "Some of these results are doubtful; see the notes after them.", "structure": {"cell": {"a": 6.607, "b": 5.246, "c": 6.577, "beta": 101}, "sites": [["Y", "2e", 0.0683, 0.25, 0.3342], ["Y", "2e", 0.2952, 0.25, 0.8682], ["Sc", "2e", 0.5852, 0.25, 0.4186], ["In", "2e", 0.7716, 0.25, 0.8687]], "relaxed_in": "r²SCAN", "starting_structure": "a calculated one from the Alexandria database"}, "values": {"sites": {"Y1": {"Vzz_1e21_V_per_m2": 2.76, "asymmetry": 0.61}, "Y2": {"Vzz_1e21_V_per_m2": -2.97, "asymmetry": 0.15}, "Sc": {"Vzz_1e21_V_per_m2": 0.72, "asymmetry": 0.71, "isotope": "45Sc", "quadrupole_coupling_size_MHz": 3.85, "highest_NQR_line_MHz": 0.781}, "In": {"Vzz_1e21_V_per_m2": 1.73, "asymmetry": 0.19, "Vzz_axis": "at 87° to its shortest bond (to Sc)", "isotope": "115In", "quadrupole_coupling_size_MHz": 32.4, "highest_NQR_line_MHz": 5.38}}}, "ground_state": {"method": "r²SCAN", "program": "dft", "energy_above_hull_meV_per_atom": 43, "magnetic_order": "antiferromagnetic"}, "notes_on_the_results": {"notes": ["By Löwdin's projections, In's p orbital along the axis of Vzz holds 0.92 electrons, and the two across it 0.94 each on average. These counts move charge from anions to cations, so they compare only between sites with like neighbours, and to about 0.03 electron. In our tests an imbalance of under 0.2 electron followed the gradient poorly.", "At Y1, Y2 and Sc, a coarser mesh of k-points may change the gradient by up to a quarter, or by 0.04 × 10²¹ V/m² where it is small.", "The remaining notes are on the crystal's structure and ground state.", "DFT often gives a metal weak moments that the real one lacks, so this one's may not be real."]}, "run_times": {"this_property": ["r²SCAN single point with electric field gradients, 2 runs (16 atoms, spin-polarised): 1.8 min (200 k-points) and 2.8 min (420 k-points) on 16 vCPUs (AMD EPYC).", "r²SCAN single point (16 atoms, 210 k-points, spin-polarised): 78 s on 16 vCPUs (AMD EPYC).", "Together these used 94 vCPU-minutes."]}}